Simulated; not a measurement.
{"formula": "KCuFeS2", "space_group": "I-4m2", "property": "altermagnetism and spin splitting", "method": {"name": "r²SCAN", "program": "dft", "known_error": "Its classing of a given order agreed with a second analysis for all 137 antiferromagnets in our tests, so it is as sure as the calculated order and structure."}, "notes": ["In the calculated order, spins are opposed in all of the Fe–Fe pairs at 3.90 Å and in none at 5.51 Å. The real crystal's pattern can be another.", "The remaining notes are on the crystal's structure and ground state.", "r²SCAN's large moments can open a gap in a chalcogenide or pnictide of Fe, Co or Ni that is really a metal, as FeSe is, though a real gap may also be over twice as wide.", "r²SCAN can choose the wrong magnetic order, or give one to a crystal that really has none."], "caution": "The crystal's structure or ground state is in some doubt; see the notes after the results.", "values": {"is_altermagnet": false, "largest_spin_moment_within_a_sphere_μB": 3.09}, "structure": {"cell": {"a": 3.897, "c": 13.057}, "sites": [["K", "2a", 0, 0, 0], ["Cu", "2c", 0, 0.5, 0.25], ["Fe", "2d", 0, 0.5, 0.75], ["S", "4e", 0, 0, 0.3514]], "relaxed_in": "r²SCAN", "starting_structure": "a calculated one from the Alexandria database"}, "ground_state": {"method": "r²SCAN", "program": "dft", "energy_above_hull_meV_per_atom": 50, "magnetic_order": "antiferromagnetic"}, "notes_on_the_results": {"notes": ["It isn't an altermagnet, since a translation takes one spin's atoms to the other's, which makes the two spins' bands the same at every k-point. None of the orders that were searched is one.", "The remaining notes are on the crystal's structure and ground state.", "In its magnetic order, a distortion strains the crystal by up to 0.3%, which is averaged out in the structure that is given."]}}